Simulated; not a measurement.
{"material": "amorphous SiO₂/largely crystalline HfO₂ with an oxide layer of 50% Tl and 50% Y", "family": "dipole layers between amorphous silica and largely crystalline hafnia", "design": {"dopant": "Y", "codopant": "Tl", "share": 50}, "added_cations_1e14_per_cm2": {"Tl": 3.63, "Y": 3.63}, "method": "Learned potentials made this structure. NEP89 quenched the two films, and PET-MAD relaxed them, and then, with every mass set to 25 u, melted the middle of the stack at 5000 K, held it at 3200 K for 4.5 ps, cooled it to 1400 K in 9 ps and then to 100 K, and relaxed it. r²SCAN at 500 eV (PAW, Γ point, dipole correction) then relaxed it for up to 12 steps, towards 0.12 eV/Å. Atoms tagged 0 stayed where the potentials put them, and those tagged 2 moved as one body. The undoped stacks' and crystalline oxides' values were calculated beforehand in the DFT code, with the same PAW files. A threshold shift is the vacuum step of a blank, which is the same stack with a layer of HfO₂, less this stack's.", "check_against_measurements": "This method missed its check: for six elements, differences between mean shifts were 0.32 V off, where 0.25 was allowed and predicting no change gives 0.44. That supports a large change's direction, and not its size. The other quantities are unchecked. No measured shift was compared for Tl. Measured with Y alone, in other stacks: −0.14 V for 0.1 nm of its oxide, and −0.22 V for 0.7 nm (Zheng et al., IEEE Transactions on Electron Devices, 2022).", "limits": "There is no silicon channel, gate metal or fixed charge, and the layer was put at the interface by hand. The potentials have no explicit long-range electrostatics. PET-MAD's energies favour large dipoles more than r²SCAN's do, so it probably exaggerates differences between layers. The slab's free faces can set its gap. The melt's height is fixed by an assumed volume for each oxide, which the added thickness mostly repeats.", "note": "This is one small glass. Its step scatters from glass to glass by 0.6 to 1.2 V, depending on the layer, so only the mean of many is a prediction. A state's shares are as the DFT code divides it among the atoms, and another division would give other shares.", "zero_of_the_shifts": "The blank only adds HfO₂ to HfO₂, which should shift nothing, yet its vacuum step lies 0.26 ± 0.05 V from that of the stack with no layer, for an unknown cause. So the zero of these shifts is unsure by about that much, and those from the blank were mostly more negative than the measured ones.", "threshold_shift_of_all_cells_V": {"mean": -0.823, "standard_error": 0.08, "cells": 124, "mean_from_the_stack_with_no_layer": -0.56}, "r2SCAN": {"vacuum_step_hafnia_less_silica_eV": -0.584, "slab_gap_eV": 3.824, "highest_filled_state_shares": {"O": 0.95, "Si": 0.0, "Hf": 0.05, "Y": 0.0, "Tl": 0.0}, "lowest_empty_state_shares": {"O": 0.35, "Si": 0.01, "Hf": 0.13, "Y": 0.01, "Tl": 0.49}, "threshold_shift_V": -1.339, "largest_force_left_eV_per_angstrom": 0.108, "dopants": {"Tl": {"effective_coordination_number": 4.99, "oxygen_bond_angstrom": 2.842, "share_of_its_oxygens_on_Si": 0.45, "share_of_its_oxygens_on_Hf": 0.64}, "Y": {"effective_coordination_number": 5.27, "oxygen_bond_angstrom": 2.275, "share_of_its_oxygens_on_Si": 0.26, "share_of_its_oxygens_on_Hf": 0.68}}, "Si_O_Si_bridges": 42, "oxygens_on_one_Si": 12, "O_O_bonds": 0}, "structure_from_the_learned_potentials": {"cell_angstrom": [10.5, 10.5, 29.0], "elements": "O O O O O Si O Si O O O O Si O Si O Si O Si O O O O Si O Si Si Si O Si O O O Si O Si Si O Si Si O O Si O O Si O Si O O O O O O O Si Si O O O O Si O O O O O O Si O O Si O O O O Hf O Hf Hf Hf Hf O O O O O O O Hf O O O O O O Hf O Hf Hf O O O O O O Hf O O O O Hf O Hf O O O Hf O Hf O O O O Hf O O O O O Hf Hf Hf O O Hf Hf O O Hf O Hf Hf Hf Y Tl Tl O Tl Tl O O Y O O O Y O Y O", "tags": "1110100010101001100111111110100100011111110100100011001110100000010000101121112222212122212111212212111121221121212122222211221222121111121121121111111111111111", "positions_angstrom": [[5.404, 9.963, 10.313], [2.566, 7.73, 9.836], [4.252, 3.513, 12.287], [7.817, 4.798, 7.937], [0.371, 4.087, 12.193], [1.522, 1.25, 6.186], [5.402, 3.393, 7.68], [4.64, 0.647, 6.317], [5.22, 0.609, 12.69], [2.52, 8.545, 5.366], [3.847, 4.37, 9.726], [1.077, 5.396, 6.667], [4.502, 0.475, 9.416], [9.558, 6.74, 7.898], [8.636, 4.002, 6.781], [9.512, 1.105, 9.474], [3.406, 7.11, 11.096], [3.071, 0.876, 6.072], [10.462, 2.067, 8.539], [7.805, 7.371, 14.245], [2.437, 5.971, 11.646], [7.44, 6.49, 9.772], [1.491, 0.752, 16.742], [6.325, 5.872, 10.812], [8.792, 3.127, 11.015], [3.71, 8.129, 13.876], [6.089, 10.101, 16.253], [1.106, 8.886, 6.083], [4.923, 6.687, 10.672], [4.436, 5.568, 5.685], [0.708, 10.421, 5.623], [0.615, 3.052, 9.697], [4.964, 9.688, 5.684], [10.241, 6.297, 6.479], [1.336, 2.779, 5.58], [6.817, 8.617, 13.9], [4.728, 3.446, 10.756], [7.389, 0.871, 11.007], [6.229, 10.434, 11.652], [8.869, 1.462, 10.971], [3.027, 9.398, 14.617], [6.846, 6.076, 12.309], [2.011, 4.146, 6.213], [9.674, 1.246, 12.363], [1.316, 8.785, 7.71], [4.153, 4.334, 8.165], [4.552, 1.926, 10.167], [5.995, 3.208, 6.156], [0.04, 7.7, 5.701], [4.352, 5.691, 7.306], [9.735, 5.297, 9.982], [3.192, 6.68, 14.417], [7.597, 3.036, 6.05], [9.241, 5.176, 5.811], [3.034, 10.243, 9.272], [10.212, 3.918, 10.733], [7.404, 5.825, 13.802], [9.753, 3.099, 7.522], [6.207, 5.255, 14.763], [5.626, 4.54, 5.291], [3.855, 8.33, 7.605], [4.02, 8.399, 5.975], [4.667, 7.1, 5.239], [5.421, 1.825, 5.552], [1.115, 1.322, 7.731], [7.02, 9.2, 12.406], [2.792, 3.655, 7.566], [5.012, 0.698, 7.901], [2.661, 8.774, 8.627], [3.067, 4.83, 5.171], [6.153, 4.254, 10.593], [8.626, 5.834, 8.866], [9.513, 0.503, 20.189], [7.379, 2.361, 19.025], [2.252, 2.077, 23.828], [7.269, 2.456, 13.76], [3.808, 9.941, 19.73], [3.992, 0.605, 18.06], [7.502, 8.475, 23.401], [2.251, 5.888, 22.306], [0.502, 8.476, 23.404], [0.502, 3.224, 23.403], [7.502, 7.002, 22.013], [1.0, 2.659, 18.803], [0.501, 9.726, 21.819], [2.723, 2.5, 14.304], [0.503, 1.753, 22.013], [5.753, 7.33, 23.827], [0.502, 4.476, 21.82], [2.874, 9.863, 16.647], [9.25, 9.769, 23.774], [6.769, 3.023, 16.534], [9.193, 3.993, 18.219], [4.398, 8.023, 19.382], [9.251, 2.077, 23.827], [2.08, 9.518, 18.572], [4.003, 8.474, 23.404], [7.501, 1.752, 22.013], [8.633, 2.436, 17.139], [5.751, 5.888, 22.305], [1.772, 8.102, 16.517], [1.965, 5.727, 20.218], [6.028, 6.007, 20.109], [9.219, 5.519, 20.14], [2.252, 7.328, 23.829], [8.716, 4.92, 13.783], [5.751, 0.639, 22.302], [9.252, 7.328, 23.828], [2.288, 0.7, 20.285], [7.544, 8.765, 18.953], [4.0, 4.474, 21.822], [2.375, 6.284, 16.316], [7.501, 9.725, 21.817], [5.648, 4.778, 16.587], [4.0, 9.724, 21.82], [6.864, 0.491, 17.405], [2.249, 9.77, 23.777], [2.251, 0.639, 22.304], [0.502, 7.002, 22.014], [9.252, 0.64, 22.302], [5.752, 2.079, 23.828], [5.751, 4.52, 23.779], [5.704, 0.433, 20.05], [9.786, 2.578, 15.464], [7.502, 3.224, 23.404], [4.002, 1.752, 22.014], [4.21, 3.266, 16.55], [4.001, 7.001, 22.017], [7.5, 4.475, 21.82], [2.249, 4.519, 23.78], [7.472, 4.516, 19.493], [9.252, 5.889, 22.304], [7.691, 0.208, 19.406], [1.567, 5.068, 17.789], [1.541, 4.854, 15.178], [5.418, 2.04, 17.87], [6.111, 7.559, 18.487], [9.251, 4.518, 23.776], [9.41, 0.689, 17.771], [0.762, 0.7, 18.904], [5.752, 9.77, 23.776], [0.464, 4.526, 19.415], [9.072, 2.935, 13.581], [4.002, 3.224, 23.404], [1.846, 2.969, 16.251], [2.201, 0.568, 12.629], [0.017, 8.056, 19.672], [5.307, 8.148, 14.13], [9.984, 9.728, 15.568], [0.116, 7.053, 11.878], [3.466, 8.268, 12.262], [4.227, 6.098, 17.28], [3.936, 5.468, 19.5], [6.989, 5.775, 17.788], [4.946, 0.633, 15.754], [7.153, 9.734, 15.067], [5.095, 2.196, 14.084], [5.35, 3.854, 18.806], [2.368, 4.461, 13.203], [5.422, 8.788, 16.934]]}, "structure_after_r2SCAN": {"cell_angstrom": [10.5, 10.5, 29.0], "elements": "O O O O O Si O Si O O O O Si O Si O Si O Si O O O O Si O Si Si Si O Si O O O Si O Si Si O Si Si O O Si O O Si O Si O O O O O O O Si Si O O O O Si O O O O O O Si O O Si O O O O Hf O Hf Hf Hf Hf O O O O O O O Hf O O O O O O Hf O Hf Hf O O O O O O Hf O O O O Hf O Hf O O O Hf O Hf O O O O Hf O O O O O Hf Hf Hf O O Hf Hf O O Hf O Hf Hf Hf Y Tl Tl O Tl Tl O O Y O O O Y O Y O", "tags": "1110100010101001100111111110100100011111110100100011001110100000010000101121112222212122212111212212111121221121212122222211221222121111121121121111111111111111", "positions_angstrom": [[5.449, 9.922, 10.262], [2.55, 7.703, 9.803], [4.418, 3.502, 12.256], [7.817, 4.798, 7.937], [0.432, 4.035, 12.157], [1.522, 1.25, 6.186], [5.402, 3.393, 7.68], [4.64, 0.647, 6.317], [5.283, 0.555, 12.645], [2.52, 8.545, 5.366], [3.851, 4.31, 9.727], [1.077, 5.396, 6.667], [4.525, 0.445, 9.409], [9.558, 6.74, 7.898], [8.636, 4.002, 6.781], [9.527, 1.083, 9.443], [3.407, 7.06, 11.03], [3.071, 0.876, 6.072], [10.462, 2.067, 8.539], [7.909, 7.304, 14.106], [2.458, 5.926, 11.609], [7.447, 6.53, 9.734], [1.645, 0.698, 16.62], [6.326, 5.86, 10.723], [8.837, 3.092, 11.012], [3.838, 8.073, 13.774], [6.252, 10.041, 16.128], [1.106, 8.886, 6.083], [4.912, 6.637, 10.558], [4.436, 5.568, 5.685], [0.708, 10.421, 5.623], [0.635, 3.048, 9.675], [4.964, 9.688, 5.684], [10.241, 6.297, 6.479], [1.336, 2.779, 5.58], [6.947, 8.574, 13.786], [4.813, 3.414, 10.708], [7.409, 0.874, 10.953], [6.284, 10.397, 11.592], [8.901, 1.426, 10.937], [3.149, 9.338, 14.511], [6.808, 6.026, 12.232], [2.011, 4.146, 6.213], [9.739, 1.18, 12.296], [1.316, 8.785, 7.71], [4.153, 4.334, 8.165], [4.594, 1.887, 10.167], [5.995, 3.208, 6.156], [0.04, 7.7, 5.701], [4.352, 5.691, 7.306], [9.717, 5.281, 9.99], [3.365, 6.615, 14.317], [7.597, 3.036, 6.05], [9.241, 5.176, 5.811], [3.048, 10.231, 9.285], [10.238, 3.91, 10.709], [7.456, 5.77, 13.683], [9.753, 3.099, 7.522], [6.306, 5.18, 14.668], [5.626, 4.54, 5.291], [3.855, 8.33, 7.605], [4.02, 8.399, 5.975], [4.667, 7.1, 5.239], [5.421, 1.825, 5.552], [1.115, 1.322, 7.731], [7.128, 9.169, 12.295], [2.792, 3.655, 7.566], [5.012, 0.698, 7.901], [2.661, 8.774, 8.627], [3.067, 4.83, 5.171], [6.209, 4.243, 10.45], [8.626, 5.834, 8.866], [9.698, 0.48, 20.025], [7.567, 2.32, 18.891], [2.438, 2.071, 23.654], [7.392, 2.392, 13.692], [3.991, 9.898, 19.576], [4.154, 0.545, 17.902], [7.688, 8.468, 23.227], [2.436, 5.882, 22.131], [0.688, 8.469, 23.229], [0.688, 3.218, 23.229], [7.688, 6.995, 21.839], [1.168, 2.602, 18.653], [0.687, 9.72, 21.644], [2.855, 2.434, 14.217], [0.688, 1.747, 21.839], [5.939, 7.323, 23.653], [0.688, 4.47, 21.646], [3.026, 9.808, 16.528], [9.436, 9.762, 23.6], [6.915, 2.948, 16.426], [9.379, 3.933, 18.078], [4.599, 7.984, 19.229], [9.437, 2.071, 23.652], [2.253, 9.447, 18.452], [4.188, 8.468, 23.23], [7.687, 1.746, 21.838], [8.784, 2.381, 17.016], [5.937, 5.882, 22.131], [1.934, 8.029, 16.402], [2.136, 5.723, 20.057], [6.22, 5.982, 19.953], [9.411, 5.497, 19.968], [2.437, 7.322, 23.655], [8.783, 4.886, 13.612], [5.937, 0.633, 22.128], [9.438, 7.321, 23.654], [2.488, 0.695, 20.107], [7.73, 8.715, 18.813], [4.186, 4.468, 21.648], [2.539, 6.228, 16.188], [7.687, 9.719, 21.643], [5.805, 4.703, 16.506], [4.186, 9.718, 21.646], [7.019, 0.435, 17.279], [2.435, 9.763, 23.603], [2.437, 0.633, 22.129], [0.688, 6.996, 21.84], [9.438, 0.633, 22.128], [5.937, 2.072, 23.654], [5.937, 4.514, 23.605], [5.868, 0.445, 19.865], [9.937, 2.517, 15.337], [7.687, 3.218, 23.229], [4.188, 1.746, 21.84], [4.366, 3.182, 16.436], [4.187, 6.994, 21.843], [7.685, 4.469, 21.646], [2.434, 4.513, 23.606], [7.666, 4.478, 19.354], [9.438, 5.882, 22.13], [7.876, 0.155, 19.258], [1.78, 4.985, 17.668], [1.661, 4.796, 15.065], [5.59, 1.98, 17.799], [6.311, 7.502, 18.344], [9.437, 4.511, 23.602], [9.565, 0.633, 17.616], [0.935, 0.64, 18.773], [5.938, 9.764, 23.602], [0.65, 4.471, 19.286], [9.178, 2.894, 13.488], [4.188, 3.217, 23.23], [2.012, 2.931, 16.185], [2.424, 0.533, 12.525], [0.161, 7.978, 19.452], [5.434, 8.124, 14.014], [10.181, 9.908, 15.305], [0.067, 6.91, 12.184], [3.545, 8.223, 12.177], [4.394, 6.045, 17.145], [4.107, 5.461, 19.359], [7.184, 5.717, 17.638], [5.088, 0.531, 15.617], [7.322, 9.677, 14.947], [5.216, 2.166, 14.055], [5.53, 3.827, 18.67], [2.486, 4.375, 13.115], [5.608, 8.717, 16.802]]}, "run_times": ["melt and quench of 2 cells with the learned potential PET-MAD, 64 runs (160 atoms): 2,143 to 5,660 s each on 4 vCPUs (AMD EPYC, Intel Xeon).", "r²SCAN relaxation, 124 runs (160 atoms): 97 to 1,588 s each on 16 vCPUs (AMD EPYC, Intel Xeon).", "HSE06 single point, 4 runs (160 atoms): 531 to 1,010 s each on 16 vCPUs (AMD EPYC, Intel Xeon)."]}